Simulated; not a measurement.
{"formula": "TiNiRhPd", "space_group": "Pmmm", "property": "electric field gradients and quadrupole couplings", "method": {"name": "r²SCAN", "program": "our DFT code", "known_error": "In our tests on 74 crystals, none a known magnet or with a U, 83 quadrupole couplings lay typically 10% from the measured ones, but small ones can be far off, and in four salts with nearly degenerate d orbitals Fe's Mössbauer splittings were mostly 1.6 to 3 times too large."}, "notes": ["The gradients are for atoms at rest. Vzz is the tensor's principal value of largest size. A coupling is the size of eQVzz/h, for the isotope's tabulated quadrupole moment Q (Stone, IAEA, INDC(NDS)-0833, 2021).", "The gradient at Pd is what is left of large parts that cancel. In our repeats of gradients over 0.3 × 10²¹ V/m² that passed our other checks, our DFT code's and VASP's sizes differed by over a quarter at 3 of 36 sites of Pd and 12 of 55 of Pt.", "The gradient at Ni is less sure than the known error says. In our repeats of gradients over 0.3 × 10²¹ V/m² that passed our other checks, our DFT code's and VASP's sizes differed by over a quarter at 17 of 48 sites of Ni and 12 of 44 of Ir, against 4% of all others.", "The gradients are those of the magnetic state, whose order, uneven filling of the orbitals or slight distortion can give a site a gradient or an asymmetry that the structure's symmetry forbids. Where it makes a site's atoms differ, the largest is given. An NQR line leaves out the hyperfine field of that order, which would split it.", "The remaining notes are on the crystal's structure and ground state.", "r²SCAN can give a metal moments that are too large, or that the real one lacks, and can choose the wrong order."], "caution": "Some of these results are doubtful; see the notes after them.", "values": {"sites": {"Ti": {"Vzz_1e21_V_per_m2": 0.78, "asymmetry": 0.47, "Vzz_axis": "along c", "isotope": "49Ti", "quadrupole_coupling_size_MHz": 4.63, "highest_NQR_line_MHz": 0.97}, "Ni": {"Vzz_1e21_V_per_m2": 1.59, "asymmetry": 0.07, "isotope": "61Ni", "quadrupole_coupling_size_MHz": 6.22, "highest_NQR_line_MHz": 3.11}, "Rh": {"Vzz_1e21_V_per_m2": -7.05, "asymmetry": 0.17}, "Pd": {"Vzz_1e21_V_per_m2": -5.12, "asymmetry": 0.99, "isotope": "105Pd", "quadrupole_coupling_size_MHz": 81.7, "highest_NQR_line_MHz": 21.6}}}, "structure": {"cell": {"a": 3.649, "b": 3.75, "c": 3.927}, "sites": [["Ti", "1a", 0, 0, 0], ["Ni", "1g", 0, 0.5, 0.5], ["Rh", "1f", 0.5, 0.5, 0], ["Pd", "1d", 0.5, 0, 0.5]], "relaxed_in": "r²SCAN", "starting_structure": "a calculated one from the Alexandria database"}, "ground_state": {"method": "r²SCAN", "program": "our DFT code", "energy_above_hull_meV_per_atom": 26, "magnetic_order": "ferromagnetic"}, "notes_on_the_results": {"notes": ["At Ni, Rh and Pd, a coarser mesh of k-points may change the gradient by up to a quarter, or by 0.04 × 10²¹ V/m² where it is small.", "Where the asymmetry is near 1, Vzz's sign and axis say little."]}, "run_times": {"this_property": ["Our DFT code, r²SCAN single point with electric field gradients, 2 runs (4 atoms, spin-polarised): 61 s (7,200 k-points) and 2.3 min (18,480 k-points) on 16 vCPUs (AMD EPYC)."]}}